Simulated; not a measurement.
{"step": "CH2CCH2* → CH2CCH* + H*", "face": "MnP-type RhSi(011)", "about": "Part of a network of reactions for the thermal atomic layer deposition of RhSi on itself. The slab was cut from the crystal at rev-vdW-DF2's lattice (a = 5.570, b = 3.107, c = 6.393 Å), and is 7.0 Å thick, with its lowest 50% of atoms held and Si outermost. In rev-vdW-DF2 it had the lowest surface energy of 38 endings of 9 low-index faces that aren't polar, each in its smallest cell, at chemical potentials midway between those of the film's equilibria with its two neighbouring solids. In rev-vdW-DF2's tests of this slab with Cl, CO and an adatom, a finer k-mesh than the energies' moved an energy of adsorption by up to 0.02 eV (1.2%), and more held layers by 0.05 eV (3.8%), where the percentages are of those energies' mean size. The film is taken to be this form of the crystal, though it may grow in another, or be amorphous.", "method": "Plane-wave PAW DFT in our DFT code. rev-vdW-DF2 made the structures and vibrations, from starts that learned potentials proposed, and r²SCAN+rVV10, optB88-vdW and RPBE are single points on those structures. optB88-vdW is close kin to rev-vdW-DF2, so their agreement shows little, and RPBE has no dispersion, so it binds large fragments too weakly. A star marks what is adsorbed. Each fragment is alone in its cell on a clean face, where a film that grows is crowded and rough. Energies are electronic, with no zero-point energy unless they say so. The slab is Rh48Si48, with its lowest 48 atoms held, in a cell of 1.58 nm² by 25 Å, with a dipole correction. Its k-mesh is 2×2 shifted for structures and 2×2 shifted for energies, which are extrapolated from a Gaussian smearing of 0.2 eV. Each energy had a search for lower electronic states. rev-vdW-DF2's also tested for a magnet, and the other methods have spin only where it found one. Wavenumbers are with the slab held still, so by the reduced mass the stretch of a bond to one of its atoms is too low, by up to about half where that atom is much the lighter. Reactants and products are each at their lowest found, and apart, from runs that aren't among those timed here. Free molecules and solids were relaxed in rev-vdW-DF2 too, in cells and meshes of their own, and each method has one cutoff for them and the slab. Atoms count as bonded within 1.22 times the sum of their covalent radii plus 0.1 Å, and hollows of different stacking aren't told apart.", "search": "The learned potential PET-MAD began 18 scans and 40 guesses with the bonds half made, and refined the lowest, which it also tried at 24 other places. Another learned potential climbed from 32 copies of the lowest tops. DFT tried 3 of the lowest paths, and a lower one may exist. Moves between sites and conformers are taken to be faster than the step. One calculator jumped between all these structures, which is the likely cause of any warning on its trajectory's energy.", "known_errors": ["Against 15 barriers of small molecules on Ru, Rh, Ir and NiAl, derived from measurements (three are those of functionals that match molecular beams, one of them RPBE), the mean absolute error was 0.41 eV (46% of the mean size) in rev-vdW-DF2, 0.50 (55%) in r²SCAN+rVV10, 0.35 (39%) in optB88-vdW and 0.16 (18%) in RPBE. On average rev-vdW-DF2 put the 7 from the gas 0.56 eV (77%) too low, the 5 splittings on the surface 0.29 eV (31%) too low and the 3 recombinations 0.28 eV (22%) too high. In rev-vdW-DF2, 29 differences between them of over 0.2 eV (0.87 on average) were 58% off, and 86% had the right sign. So rev-vdW-DF2 missed our pass mark (0.2 eV and 25%, with differences under 50% off and 85% right in sign). RPBE met it. Trends between faces are barely tested. No measured case had a halogen, a precursor or a large ligand, or was on Mo or a silicide.", "A random 162 steps were searched again on PET-MAD alone, about three times as hard and from another seed. In rev-vdW-DF2 its top was over 0.1 eV lower (about 14% of a typical barrier) in 24, and that much higher in 11. Only 10 of the lower ones were converged saddles that lead to the products, and those were at most 0.5 eV lower.", "As a test of the program alone, VASP made r²SCAN+rVV10 single points on the same structures for 1099 steps of smaller fragments without spin. Its barriers differed from our DFT code's by a mean 0.004 eV (0.6% of their mean size), and by at most 0.03."], "outcome": "The top is a saddle that was converged on DFT's forces, with a negative curvature along its mode. DFT relaxations from its two sides gave the structures before and after it. Those could stop at 0.05 eV/Å, so either may be a shelf and no true minimum.", "top_above_the_reactants_eV": {"rev-vdW-DF2": 1.07, "r²SCAN+rVV10": 1.08, "optB88-vdW": 1.18, "RPBE": 1.19, "range": "0.12 eV, 11% of their mean size (0.11 eV without RPBE)"}, "top_above_the_free_molecule_eV": {"rev-vdW-DF2": -0.78, "r²SCAN+rVV10": -0.99, "optB88-vdW": -0.62, "RPBE": 0.26, "range": "1.25 eV, 189% of their mean size (0.37 eV without RPBE)", "signs": "differ, but only by RPBE's"}, "reaction_energy_eV": {"rev-vdW-DF2": 0.39, "r²SCAN+rVV10": 0.33, "optB88-vdW": 0.42, "RPBE": 0.46, "range": "0.13 eV, 32% of their mean size (0.09 eV without RPBE)", "signs": "agree"}, "rates": {"about": "By transition-state theory, at kT/h over the highest in free energy of the top and the two sides, with no tunnelling, diffusion or count of equivalent paths. Where two fragments meet, a constant is per site, and is to be multiplied by both coverages. The adsorbate's atoms vibrate harmonically on a rigid slab, with imaginary modes and those under 50 cm⁻¹ raised to that, which understates the entropy of what is loosely bound.", "°C": [200, 300, 400], "forward": {"rev-vdW-DF2_zero_point_change_to_the_top_eV": -0.15, "rev-vdW-DF2_prefactor_over_the_top_at_300_°C_per_s": "9.9e+12", "log10_rate_constant_per_s": {"rev-vdW-DF2": [3.2, 5.0, 6.2], "r²SCAN+rVV10": [3.1, 4.9, 6.1], "optB88-vdW": [2.0, 4.0, 5.4], "RPBE": [1.8, 3.9, 5.3], "range": [1.4, 1.1, 0.9], "range_without_RPBE": [1.2, 1.0, 0.8]}}, "backward": {"rev-vdW-DF2_zero_point_change_to_the_top_eV": -0.04, "rev-vdW-DF2_prefactor_over_the_top_at_300_°C_per_s": "1.1e+13", "log10_rate_constant_per_s": {"rev-vdW-DF2": [6.3, 7.5, 8.4], "r²SCAN+rVV10": [5.5, 6.9, 7.8], "optB88-vdW": [5.4, 6.8, 7.8], "RPBE": [5.7, 7.0, 7.9], "range": [0.9, 0.7, 0.6], "range_without_RPBE": [0.9, 0.7, 0.6]}}, "from_the_gas": {"about": "Of an ideal gas that is trapped at every collision, and then either leaves or takes this step, on 15 sites a nm².", "collisions_per_site_and_s_at_10_Pa": [13000.0, 12000.0, 11000.0], "log10_chance_per_collision": {"rev-vdW-DF2": [0.0, 0.0, 0.0], "r²SCAN+rVV10": [0.0, 0.0, 0.0], "optB88-vdW": [0.0, 0.0, -0.2], "RPBE": [-7.2, -6.7, -6.4], "range": [7.2, 6.7, 6.4], "range_without_RPBE": [0.0, 0.0, 0.2]}}}, "in_rev-vdW-DF2": {"apart": {"CH2CCH2*": "C to 1 Rh; C to 1 Rh and 1 Si; C to 1 Si", "CH2CCH*": "C to 1 Rh and 1 Si (×2); C to 1 Rh", "H*": "H to 1 Si"}, "along_the_path": {"before": {"eV_against_the_top_on_the_structures_mesh": -1.08, "parting_C5–H6_Å": 1.1, "bonded": "C to 1 Rh; C to 1 Rh and 1 Si; C to 1 Si"}, "top": {"eV_against_the_top_on_the_structures_mesh": 0.0, "parting_C5–H6_Å": 1.74, "bonded": "C to 1 Rh; C to 1 Rh and 1 Si (×2); H to 1 Rh"}, "after": {"eV_against_the_top_on_the_structures_mesh": -0.36, "parting_C5–H6_Å": 2.45, "bonded": "C to 1 Rh; C to 1 Rh and 1 Si (×2); H to 2 Rh"}}, "at_the_top": {"bonds_to_the_slab_Å": {"C1–Rh(s)": [2.38], "C4–Si(s)": [1.9], "C4–Rh(s)": [2.26], "C5–Si(s)": [1.87], "C5–Rh(s)": [2.28], "H6–Rh(s)": [1.61]}, "own_bonds_Å": {"C1–H2": 1.09, "C1–H3": 1.09, "C1–C4": 1.39, "C4–C5": 1.51, "C5–H7": 1.1}, "bader_charge_e": -1.36, "bader_charges_e": {"C1": -0.1, "H2": 0.05, "H3": 0.05, "C4": -0.69, "C5": -0.75, "H6": 0.0, "H7": 0.07}, "work_function_eV": {"clean": 4.84, "with_it": 4.58}, "d_band_centre_of_the_bonded_atoms_when_clean_eV": -2.06, "largest_move_of_a_slab_atom_Å": 0.25, "wavenumbers_cm-1": "667i 176 213 287 324 407 481 569 630 713 857 877 939 1082 1101 1317 1456 1911 3013 3022 3113", "structure_Å": "C1 0.00 0.00 1.73; H2 -0.41 1.01 1.78; H3 -0.58 -0.79 2.21; C4 1.33 -0.20 1.36; C5 1.97 -1.57 1.34; H6 3.57 -1.30 0.73; H7 2.56 -1.91 2.20; Rh(s) 0.23 -0.40 -0.61; Si(s) 2.27 0.93 0.16; Rh(s) 2.90 -1.35 -0.73; Si(s) 0.91 -2.61 0.21"}}, "notes": ["No barrier was sought between the gas and its adsorbed state."], "run_times": ["a search for a fragment's poses with the learned potential PET-MAD (103 atoms): 700 s on 16 vCPUs (Intel Xeon).", "a search for a step's saddles with the learned potential PET-MAD (103 atoms): 537 s on 16 vCPUs (AMD EPYC).", "rev-vdW-DF2 search for a saddle and its ends in our DFT code, with the learned potential PET-MAD choosing the steps (103 atoms): 2,451 s on 16 vCPUs (Intel Xeon).", "rev-vdW-DF2 relaxation of a slab in our DFT code (96 atoms): 34 s on 16 vCPUs (AMD EPYC).", "rev-vdW-DF2 single point on a slab in our DFT code, with a search for lower electronic states, 3 runs (96 to 103 atoms): 30 to 276 s each on 16 vCPUs (AMD EPYC).", "r²SCAN+rVV10 single point on a slab in our DFT code, with a search for lower electronic states, 2 runs (96 to 103 atoms): 125 to 138 s each on 16 vCPUs (AMD EPYC).", "optB88-vdW single point on a slab in our DFT code, with a search for lower electronic states, 2 runs (96 to 103 atoms): 26 to 40 s each on 16 vCPUs (AMD EPYC).", "RPBE single point on a slab in our DFT code, with a search for lower electronic states, 2 runs (96 to 103 atoms): 19 to 96 s each on 16 vCPUs (AMD EPYC, Intel Xeon).", "searches for saddles and their ends with a learned potential, and not DFT (103 atoms): 19 s on one shared H100.", "rev-vdW-DF2 force constants of an adsorbate by finite differences in our DFT code, 2 runs (103 atoms): 314 to 1,778 s each on 16 vCPUs (AMD EPYC, Intel Xeon)."]}